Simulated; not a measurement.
{"formula": "Ti3Ta3Sn2", "space_group": "R32", "property": "electric field gradients and quadrupole couplings", "method": {"name": "r²SCAN", "program": "dft", "known_error": "In our tests on 74 crystals, none a known magnet or with a U, 83 quadrupole couplings lay typically 10% from the measured ones, but small ones can be far off, and in four salts with nearly degenerate d orbitals Fe's Mössbauer splittings were mostly 1.6 to 3 times too large."}, "notes": ["The gradients are for atoms at rest. Vzz is the tensor's principal value of largest size. A coupling is the size of eQVzz/h, for the isotope's tabulated quadrupole moment Q (Stone, IAEA, INDC(NDS)-0833, 2021).", "Spin–orbit coupling is left out, which can move the gradients at and beside Ta and Sn. In our tests it moved some heavy elements' by next to nothing, and Bi's in Bi₂Se₃ by over half.", "The gradients are those of the magnetic state, whose order, uneven filling of the orbitals or slight distortion can give a site a gradient or an asymmetry that the structure's symmetry forbids. Where it makes a site's atoms differ, the largest is given. An NQR line leaves out the hyperfine field of that order, which would split it."], "caution": "Some of these results are doubtful; see the notes after them.", "values": {"sites": {"Ti": {"Vzz_1e21_V_per_m2": -2.4, "asymmetry": 0.16, "Vzz_axis": "towards a neighbouring Ta", "isotope": "49Ti", "quadrupole_coupling_size_MHz": 14.3, "highest_NQR_line_MHz": 3.06}, "Ta": {"Vzz_1e21_V_per_m2": 11.2, "asymmetry": 0.3, "isotope": "181Ta", "quadrupole_coupling_size_MHz": 862, "highest_NQR_line_MHz": 183}, "Sn": {"Vzz_1e21_V_per_m2": 0.35, "asymmetry": 0.0}}}, "structure": {"cell": {"a": 7.398, "c": 9.222}, "sites": [["Ti", "9d", 0.7423, 0, 0], ["Ta", "9e", 0.2374, 0, 0.5], ["Sn", "6c", 0, 0, 0.2418]], "relaxed_in": "r²SCAN", "starting_structure": "a calculated one from the Open Quantum Materials Database"}, "ground_state": {"method": "r²SCAN", "program": "dft", "energy_above_hull_meV_per_atom": 64, "magnetic_order": "ferromagnetic"}, "notes_on_the_results": {"notes": ["At Ta and Sn, a coarser mesh of k-points may change the gradient by up to a quarter, or by 0.04 × 10²¹ V/m² where it is small.", "The remaining notes are on the crystal's structure and ground state.", "DFT often gives a metal weak moments that the real one lacks, so this one's may not be real."]}, "run_times": {"this_property": ["r²SCAN single point with electric field gradients, 2 runs (8 atoms, spin-polarised): 48 s (1,372 k-points) and 2.2 min (2,916 k-points) on 16 vCPUs."]}}